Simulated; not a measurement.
{"subject": "A step of wet etching: the Al–O bond of AlCl₂(H₂O)–OAl(OH)₂(H₂O), attacked in water by HF with H₃O⁺, with 3 further water molecules", "context": "The cluster is a free molecule that stands for one site of Al₂O₃, with no lattice to hold it. A metal starts with at most four neighbours here, fewer than it has in many solids, and so may react far more easily than its film. Its levels include its uptake of water, which is taken to be fast, so they aren't like for like with a nonmetal's. It can take up only the case's own few waters, which it shares with any second metal, so it may still have too few. The etchant is met in acidified HF. Clusters and etchants are crossed systematically, so this needn't be a workable etch, and one step's rate isn't a film's etch rate.", "cluster_smiles": "[OH][Al]([OH])(<-[OH2])[O:2][Al:1](<-[OH2])([Cl])[Cl]", "etchant_smiles": "[FH:3].[OH3+]", "numbered_atoms": "1 is the centre, 2 leaves it, and 3 or an atom like it attacks. Protons on N, O, S and halogens are free to move, so the names are of the starting forms.", "total_charge": 1, "method": {"search": "A learned potential (OrbMol-v2), with a correction for the solvent that we fitted to DFT, searched at random for the complexes, intermediates and saddles, with protons passing directly or by way of the other molecules. It kept only paths on which the named etchant breaks the named bond, though a water may bind the centre too, and which leave the cluster's other bonds whole. So an attack by another of the molecules, on another bond or on a capping group may be faster. It also left out structures with a further bridge to a metal, which can be much lower. Most of that search ran on a quicker network that we taught to copy the potential, which then refined the lowest. A second search tried more of the waters on each metal, and other ways of sharing them and their protons, at the minima and saddles of the likelier paths, and a third did so again at those that then seemed to decide the barrier. DFT converged those that seemed clearly lower, and ωB97M-V chose among them. B3LYP-D4 binds each of a metal's ligands about 10 kJ/mol more weakly than ωB97M-V. That, and its liking for H₃O⁺, were then allowed for in choosing those forms, the paths and the side wells. All structures are closed shells, so no path by way of radicals, or of the solid's own electrons and holes, was searched.", "structures_and_vibrations": "B3LYP-D4 in PySCF, in a C-PCM continuum of water with SMD's radii (but at least 2 Å for metals), then converged the lowest candidates, followed each saddle downhill to both its ends by relaxations in short steps, and gave the vibrations, by differences of its forces. Its basis is def2-SVP on H to F, and def2-TZVP on heavier atoms without the main groups' f functions, with diffuse functions on N, chalcogens and halogens. Every structure, vibration and energy here is from DFT or beyond. ", "energies": "Final energies are single points by PySCF, in the def2-TZVPD basis with density fitting, in SMD's continuum of water at 25 °C, with SMD18's radii for Br and I and at least 2 Å for each metal. Elements past Kr have def2's scalar-relativistic core potentials, and there is no other relativity, no spin–orbit coupling and no counterpoise correction. The second continuum is C-PCM, with 1.2 times the van der Waals radii (1.32 Å for H, and at least 2.4 Å for metals) and no surface tensions. The values in a vacuum are on the same structures. There most ions with two or more negative charges don't bind their last electrons, which only the basis holds in. CCSD(T) is a composite estimate of its basis limit in a vacuum, with ωB97M-V's solvation energy added: Hartree–Fock in quadruple zeta, MP2's correlation extrapolated from triple and quadruple zeta (both by PySCF), and Psi4's DLPNO-CCSD(T) less its local MP2 in triple zeta, with its normal cut-offs, but for a tight one on pairs and looser ones on triples. The bases are jun-cc-pV(n+d)Z for H, B to F and Al to Cl, cc-pwCVnZ for the d block, and aug-cc-pwCVnZ less its highest diffuse shell for the heavier p block, with core potentials from Cu on. The d block's outer cores and the heavier p block's d shells are correlated, and other cores are frozen. On 14 small reactions of ours, the local approximation was 0.014 eV (0.6% of their mean size) from canonical CCSD(T) on average, and at most 0.04 eV (3%), and bound every complex a little too weakly.", "charges_and_bond_orders": "Charges, Wiberg's bond orders (both in intrinsic atomic orbitals) and frontier levels are ωB97M-V's in SMD. Atoms are numbered by their lines in that point's own structure, and angles are in degrees.", "free_energies": "A free energy adds to each method's energy the zero-point and thermal terms of a rigid rotor and harmonic oscillator, with Grimme's free-rotor entropy for soft modes, at 1 mol/L. Each state is the lowest arrangement that was found for it, with no symmetry number or entropy of conformers, so values are for one bond. Changes of conformer and of hydrogen bonds, the moves of protons away from an intermediate's centre or within the reactants' and products' complexes, and a metal's uptake of water are all taken to be fast.", "barriers_and_rates": "The barrier is the largest rise in free energy along the path, from the separate reactants, their complex, or any intermediate that is reached before that rise's top. B3LYP-D4, with estimated thermal terms, judges which minima off the path are so reached. But where such a minimum seemed deep enough to raise the barrier, and its way in lay within about 30 kJ/mol of that top, ωB97M-V at 25 °C settles it for all methods. Every method's barrier is along the path that is lowest by ωB97M-V, which needn't be its own lowest. Rates are Eyring's, with no tunnelling or recrossing. The continuum is that of pure water at 25 °C at every temperature, which is a rough stand-in for a hot or concentrated bath, and its own entropy is counted in the energy. Bringing molecules together costs a gas's entropy here, so a barrier from the separate reactants probably grows too fast with temperature, by roughly 15 kJ/mol in 100 K, and these rates give no reliable activation energy."}, "known_errors": "These calculations missed their check against measurements, in every method. On 31 measured rates of molecules in water, ωB97M-V's barriers are 13 kJ/mol (17%) off on average, which is over a hundredfold in rate. It orders 49 of 53 clearly different pairs of molecules' rates rightly, but its differences are about as far off as the measured ones are large. Against 19 etch rates of Si, Ge and their compounds, each taken as one site's barrier, it's 27 kJ/mol (30%) off, and orders only 16 of 21 clear pairs rightly, so it doesn't predict selectivities. Its 22 activation energies are 30 kJ/mol (51%) too low on average. No molecule tested an oxidation, fluoride's attack on Si, or any bond of Si or Ge but Si–O, and nothing tested HfO₂, ZrO₂, a low-k film or any III–V compound but AlN. For metals, ωB97M-V's barriers are 15 kJ/mol (29%) too low on average for eight exchanges on dissolved Al and Ga. Against nine etch rates of metals' oxides they are 44 (54%) too low, and order only 8 of 14 clear pairs rightly. In our own tests, three new searches in place of the one, with an earlier and less thorough way of following them up, moved 102 barriers by 4 kJ/mol (6%) on average, 13 of them by over 10, and by at most 26. Converging and vibrating the structures again in a triple-zeta basis on every atom moved 21 smaller cases' barriers by 1.2 kJ/mol (1.4%) on average, and by at most 4. The forces leave out the grid's response. Adding it, on a finer grid, moved 34 structures' free energies by 0.3 kJ/mol on average (0.4% of a typical barrier), and by at most 3.", "separate_reactants": {"about": "The zero of every level is the cluster alone at 1 mol/L, and the etchant together with its waters at 1 mol/L, each in the continuum. That leaves out the coming together of HF and H₃O⁺ from a dilute bath, whose free energy is +21 kJ/mol by ωB97M-V at 1 mol/L, from three waters round each. The cluster's form has OH(Al) and OH(Al)(Al) in place of the named form's O(Al)(Al) and OH₂(Al), since none was found that is clearly lower by ωB97M-V. Its metal has taken up no more water there, so the other levels include any that it then binds.", "cluster": {"centre": "Al6", "centre's_charge": 1.28, "centre's_neighbours": [{"atoms": "Al6–O5", "group": "OH(Al), which leaves", "length_ang": 1.819, "bond_order": 0.43, "charge": -0.89, "hydrogen_bonds_accepted": 0}, {"atoms": "Al6–O7", "group": "OH", "length_ang": 1.75, "bond_order": 0.56, "charge": -0.91, "hydrogen_bonds_accepted": 1, "angle_from_the_leaving_atom": 100}, {"atoms": "Al6–Cl8", "group": "Cl", "length_ang": 2.155, "bond_order": 0.81, "charge": -0.46, "hydrogen_bonds_accepted": 0, "angle_from_the_leaving_atom": 110}, {"atoms": "Al6–Cl9", "group": "Cl", "length_ang": 2.153, "bond_order": 0.81, "charge": -0.46, "hydrogen_bonds_accepted": 0, "angle_from_the_leaving_atom": 108}], "highest_filled_eV": -10.762, "lowest_empty_eV": 0.358, "imaginary_modes_counted_as_real_per_cm": ["12i"]}, "etchant_with_its_waters": {"molecules": "HF + H₃O⁺ + 3 H₂O", "highest_filled_eV": -12.274, "imaginary_modes_counted_as_real_per_cm": ["30i"]}}, "mechanism": "binding first: the metal takes a new group, beside its waters or in place of one, and the bond breaks afterwards", "lowest_path_found": [{"point": "the reactants' complex", "molecules": "Al₂H₁₆O₉Cl₂²⁺ + F⁻", "free_energy_at_25_C_kJ_per_mol": {"ωB97M-V": -84.5, "PBE0-D3(BJ)": -60.5, "r²SCAN-D4": -77.8, "LC-ωPBE-D3(BJ)": -77.6, "ωB97M-V in C-PCM": -105.3}, "energy_without_thermal_terms_by_ωB97M-V_kJ_per_mol": -172.6, "centre": "Al6", "centre's_charge": 1.23, "centre's_neighbours": [{"atoms": "Al6–O5", "group": "OH(Al), which leaves", "length_ang": 1.875, "bond_order": 0.39, "charge": -0.89, "hydrogen_bonds_accepted": 0}, {"atoms": "Al6–O7", "group": "OH₂", "length_ang": 1.922, "bond_order": 0.37, "charge": -0.75, "hydrogen_bonds_accepted": 0, "angle_from_the_leaving_atom": 87}, {"atoms": "Al6–Cl8", "group": "Cl", "length_ang": 2.301, "bond_order": 0.65, "charge": -0.56, "hydrogen_bonds_accepted": 0, "angle_from_the_leaving_atom": 176}, {"atoms": "Al6–Cl9", "group": "Cl", "length_ang": 2.378, "bond_order": 0.55, "charge": -0.54, "hydrogen_bonds_accepted": 1, "angle_from_the_leaving_atom": 90}, {"atoms": "Al6–O11", "group": "OH₂", "length_ang": 1.992, "bond_order": 0.32, "charge": -0.69, "hydrogen_bonds_accepted": 0, "angle_from_the_leaving_atom": 87}, {"atoms": "Al6–O14", "group": "OH₂", "length_ang": 1.894, "bond_order": 0.39, "charge": -0.75, "hydrogen_bonds_accepted": 0, "angle_from_the_leaving_atom": 90}]}, {"point": "saddle 1", "what": "Between the two ends of its descents, Al6–F10 forms and H20 moves from F10 to O3.", "unstable_mode_per_cm": "162i", "that_mode_mostly_changes": ["Al6–F10", "F10–H20"], "free_energy_at_25_C_kJ_per_mol": {"ωB97M-V": -52.0, "PBE0-D3(BJ)": -33.8, "r²SCAN-D4": -47.6, "LC-ωPBE-D3(BJ)": -43.0, "ωB97M-V in C-PCM": -60.5}, "energy_without_thermal_terms_by_ωB97M-V_kJ_per_mol": -139.5, "centre": "Al6", "centre's_charge": 1.24, "centre's_neighbours": [{"atoms": "Al6–O5", "group": "OH(Al), which leaves", "length_ang": 1.793, "bond_order": 0.46, "charge": -0.9, "hydrogen_bonds_accepted": 0}, {"atoms": "Al6–O7", "group": "OH", "length_ang": 1.763, "bond_order": 0.56, "charge": -0.93, "hydrogen_bonds_accepted": 1, "angle_from_the_leaving_atom": 109}, {"atoms": "Al6–Cl8", "group": "Cl", "length_ang": 2.24, "bond_order": 0.68, "charge": -0.5, "hydrogen_bonds_accepted": 1, "angle_from_the_leaving_atom": 101}, {"atoms": "Al6–Cl9", "group": "Cl", "length_ang": 2.163, "bond_order": 0.81, "charge": -0.46, "hydrogen_bonds_accepted": 0, "angle_from_the_leaving_atom": 116}, {"atoms": "Al6–F10", "group": "F", "length_ang": 2.543, "bond_order": 0.14, "charge": -0.64, "hydrogen_bonds_accepted": 1, "angle_from_the_leaving_atom": 79}], "other_changing_bonds": [{"atoms": "O3–H20", "length_ang": 1.153, "bond_order": 0.47}, {"atoms": "F10–H20", "length_ang": 1.196, "bond_order": 0.35}]}, {"point": "intermediate 1", "what": "an intermediate with the bond whole, and a new group other than water on the metal", "molecules": "Al₂H₁₄O₈Cl₂F⁺ + H₂O", "free_energy_at_25_C_kJ_per_mol": {"ωB97M-V": -114.2, "PBE0-D3(BJ)": -84.5, "r²SCAN-D4": -103.0, "LC-ωPBE-D3(BJ)": -100.9, "ωB97M-V in C-PCM": -133.6}, "energy_without_thermal_terms_by_ωB97M-V_kJ_per_mol": -204.7, "centre": "Al6", "centre's_charge": 1.24, "centre's_neighbours": [{"atoms": "Al6–O5", "group": "OH(Al), which leaves", "length_ang": 1.878, "bond_order": 0.4, "charge": -0.87, "hydrogen_bonds_accepted": 0}, {"atoms": "Al6–O7", "group": "OH₂", "length_ang": 1.96, "bond_order": 0.34, "charge": -0.74, "hydrogen_bonds_accepted": 0, "angle_from_the_leaving_atom": 90}, {"atoms": "Al6–Cl8", "group": "Cl", "length_ang": 2.321, "bond_order": 0.61, "charge": -0.58, "hydrogen_bonds_accepted": 0, "angle_from_the_leaving_atom": 94}, {"atoms": "Al6–Cl9", "group": "Cl", "length_ang": 2.358, "bond_order": 0.57, "charge": -0.54, "hydrogen_bonds_accepted": 1, "angle_from_the_leaving_atom": 92}, {"atoms": "Al6–F10", "group": "F", "length_ang": 1.792, "bond_order": 0.41, "charge": -0.64, "hydrogen_bonds_accepted": 1, "angle_from_the_leaving_atom": 93}, {"atoms": "Al6–O12", "group": "OH₂", "length_ang": 1.992, "bond_order": 0.32, "charge": -0.69, "hydrogen_bonds_accepted": 0, "angle_from_the_leaving_atom": 178}]}, {"point": "saddle 2", "what": "Between the two ends of its descents, Al6–O5 breaks.", "unstable_mode_per_cm": "54i", "that_mode_mostly_changes": ["O5–Al6"], "free_energy_at_25_C_kJ_per_mol": {"ωB97M-V": -68.5, "PBE0-D3(BJ)": -47.0, "r²SCAN-D4": -61.0, "LC-ωPBE-D3(BJ)": -55.7, "ωB97M-V in C-PCM": -84.4}, "energy_without_thermal_terms_by_ωB97M-V_kJ_per_mol": -156.5, "centre": "Al6", "centre's_charge": 1.26, "centre's_neighbours": [{"atoms": "Al6–O5", "group": "OH(Al), which leaves", "length_ang": 2.91, "bond_order": 0.08, "charge": -0.91, "hydrogen_bonds_accepted": 1}, {"atoms": "Al6–O7", "group": "OH", "length_ang": 1.756, "bond_order": 0.56, "charge": -0.91, "hydrogen_bonds_accepted": 1, "angle_from_the_leaving_atom": 73}, {"atoms": "Al6–Cl8", "group": "Cl", "length_ang": 2.195, "bond_order": 0.75, "charge": -0.5, "hydrogen_bonds_accepted": 0, "angle_from_the_leaving_atom": 176}, {"atoms": "Al6–Cl9", "group": "Cl", "length_ang": 2.166, "bond_order": 0.78, "charge": -0.48, "hydrogen_bonds_accepted": 0, "angle_from_the_leaving_atom": 78}, {"atoms": "Al6–F10", "group": "F", "length_ang": 1.722, "bond_order": 0.49, "charge": -0.62, "hydrogen_bonds_accepted": 1, "angle_from_the_leaving_atom": 74}]}, {"point": "the products' complex", "molecules": "AlH₁₁O₆²⁺ + AlHOCl₂F⁻ + 2 H₂O", "free_energy_at_25_C_kJ_per_mol": {"ωB97M-V": -79.1, "PBE0-D3(BJ)": -61.2, "r²SCAN-D4": -71.6, "LC-ωPBE-D3(BJ)": -67.4, "ωB97M-V in C-PCM": -88.3}, "energy_without_thermal_terms_by_ωB97M-V_kJ_per_mol": -167.7, "centre": "Al6", "centre's_charge": 1.29, "centre's_neighbours": [{"atoms": "Al6–O5", "group": "OH(Al), which leaves", "length_ang": 5.94, "bond_order": 0, "charge": -0.95, "hydrogen_bonds_accepted": 1}, {"atoms": "Al6–O7", "group": "OH", "length_ang": 1.759, "bond_order": 0.54, "charge": -0.9, "hydrogen_bonds_accepted": 2}, {"atoms": "Al6–Cl8", "group": "Cl", "length_ang": 2.159, "bond_order": 0.8, "charge": -0.47, "hydrogen_bonds_accepted": 0}, {"atoms": "Al6–Cl9", "group": "Cl", "length_ang": 2.16, "bond_order": 0.8, "charge": -0.48, "hydrogen_bonds_accepted": 0}, {"atoms": "Al6–F10", "group": "F", "length_ang": 1.715, "bond_order": 0.49, "charge": -0.63, "hydrogen_bonds_accepted": 1}]}], "barrier": {"at_25_C_kJ_per_mol": {"ωB97M-V": 45.7, "PBE0-D3(BJ)": 37.4, "r²SCAN-D4": 42.0, "LC-ωPBE-D3(BJ)": 45.2, "ωB97M-V in C-PCM": 49.3}, "range_over_the_methods_kJ_per_mol": 11.9, "that_range_as_percent_of_ωB97M-V's_barrier": 26, "by_ωB97M-V_it_runs": "from intermediate 1 to saddle 2", "its_parts_by_ωB97M-V_kJ_per_mol": {"energy_in_a_vacuum": 109.7, "the_continuum": -61.5, "zero_point_energy": -2.2, "thermal_enthalpy": -1.5, "minus_T_times_entropy": 1.2}, "the_same_rise_by_the_structures'_B3LYP-D4_kJ_per_mol": 27.2}, "rates": [{"celsius": 25, "barrier_by_ωB97M-V_kJ_per_mol": 45.7, "log10_of_the_rate_per_second_with_1_mol_per_L_of_etchant_with_its_parts_together": {"ωB97M-V": 4.8, "PBE0-D3(BJ)": 6.2, "r²SCAN-D4": 5.4, "LC-ωPBE-D3(BJ)": 4.9, "ωB97M-V in C-PCM": 4.2}}, {"celsius": 80, "barrier_by_ωB97M-V_kJ_per_mol": 46.4, "log10_of_the_rate_per_second_with_1_mol_per_L_of_etchant_with_its_parts_together": {"ωB97M-V": 6.0, "PBE0-D3(BJ)": 7.2, "r²SCAN-D4": 6.6, "LC-ωPBE-D3(BJ)": 6.1, "ωB97M-V in C-PCM": 5.5}}], "net_reaction": {"about": "That bond's reaction with the neutral reagent, between separate molecules in the continuum with no explicit water, each at 1 mol/L but for water, which is pure. The form of [OH][Al]([OH])(<-[OH2])[O][Al](<-[OH2])([Cl])[Cl] that is used has OH(Al) and OH(Al)(Al) in place of the named form's O(Al)(Al) and OH₂(Al), since none was found that is clearly lower by ωB97M-V. Against eight measured equilibria, ωB97M-V's net reactions are 28 kJ/mol (109%) too favourable for the four in which HF replaces a borate's OH, and 6 (47%) off on average for the rest. Against the NBS tables (Wagman et al., J. Phys. Chem. Ref. Data 11, Suppl. 2, 1982), ωB97M-V in SMD hydrates a lone HF 14 kJ/mol (43%) too weakly, and a water 4 kJ/mol (16%) too strongly, which by itself makes the side with HF too high.", "smiles": "F + [OH][Al]([OH])(<-[OH2])[O][Al](<-[OH2])([Cl])[Cl] >> [OH2]->[Al]([F])([Cl])[Cl] + [OH][Al]([OH])([OH])<-[OH2]", "free_energy_at_25_C_kJ_per_mol": {"ωB97M-V": -13.4, "PBE0-D3(BJ)": -5.7, "r²SCAN-D4": -10.2, "LC-ωPBE-D3(BJ)": -9.0, "CCSD(T)": -15.3, "ωB97M-V in C-PCM": -0.4}, "energy_without_thermal_terms_by_ωB97M-V_kJ_per_mol": 4.3}, "other_saddles_or_held_points": {"about": "These are the structures' own B3LYP-D4 energies, with no thermal terms, above the reactants' complex. None is on the paths above.", "list": [{"between": ["intermediate 1", "an intermediate with the bond whole, and a new group other than water on the metal"], "is_a_saddle": true, "energy_kJ_per_mol": 9.3, "changing_bonds_ang": ["O–H 1.53", "O–H 1.54", "O–H 1.03", "O–H 1.20", "O–H 1.23", "O–H 1.03"]}, {"between": ["the reactants' complex", "an intermediate with the bond whole, and a new group other than water on the metal"], "is_a_saddle": true, "energy_kJ_per_mol": 79.7, "changing_bonds_ang": ["O–H 1.53", "Al–F 2.46", "O–H 1.03"]}]}, "starts_in_the_search": 10568, "series": ["MCl₂(H₂O)–OM(OH)₂(H₂O), in which what changes is the element M", "AlCl₂(H₂O)–OAl(OH)₂(H₂O) with each etchant"], "structures_ang": {"the separate cluster": ["O -2.290 -1.259 1.326", "Al -0.716 -0.586 1.120", "O -0.046 -0.225 2.669", "O 0.404 -1.656 0.121", "O -0.722 0.831 -0.040", "Al 0.448 1.395 -1.314", "O 1.242 -0.122 -1.676", "Cl 1.769 2.876 -0.476", "Cl -0.681 2.215 -2.953", "H -2.800 -1.521 0.548", "H 0.825 0.193 2.715", "H 0.880 -1.161 -0.658", "H 1.033 -2.251 0.562", "H 2.134 -0.154 -2.049", "H -1.479 1.426 0.107"], "the reactants' complex": ["O -0.516 2.396 -1.134", "Al -0.106 1.303 0.467", "O 0.171 0.411 2.030", "O 1.721 1.649 0.067", "O -0.105 -0.198 -0.630", "Al -0.302 -2.057 -0.494", "O 1.565 -2.198 -0.926", "Cl -0.423 -4.353 -0.412", "Cl -2.653 -1.804 -0.239", "F 3.058 -0.336 -0.353", "O -0.630 -2.053 -2.459", "O -2.048 1.112 0.619", "O -0.212 2.994 1.461", "O 0.017 -1.964 1.371", "H -1.397 2.795 -1.230", "H 2.205 -1.419 -0.675", "H 2.210 2.265 0.634", "H 2.324 0.806 -0.105", "H 1.023 0.575 2.458", "H 2.003 -3.039 -0.724", "H -0.006 -2.550 -3.014", "H -1.524 -2.281 -2.767", "H -2.370 0.205 0.383", "H -0.114 0.059 -1.563", "H 0.134 3.056 -1.428", "H -2.472 1.359 1.457", "H -0.650 3.779 1.092", "H -0.440 2.953 2.405", "H 0.085 -0.976 1.755", "H -0.550 -2.491 1.953"], "saddle 1": ["O -0.532 1.587 -0.947", "Al 0.380 0.845 0.577", "O 1.264 0.171 2.063", "O 2.008 0.844 -0.459", "O -0.088 -0.896 0.050", "Al 0.913 -2.232 -0.606", "O 2.582 -1.683 -0.750", "Cl 0.300 -2.207 -2.760", "Cl 0.353 -4.233 -0.005", "F 1.794 -2.097 1.776", "O -1.282 1.058 1.570", "O -2.047 -0.019 -2.386", "O 0.801 2.685 1.066", "O -2.803 -0.638 0.179", "H -0.950 2.459 -0.867", "H 2.012 0.673 2.419", "H 2.378 -0.086 -0.636", "H 1.964 1.296 -1.317", "H 3.068 -1.855 0.073", "H 1.555 -0.941 1.972", "H -2.036 0.533 1.187", "H -1.235 0.832 2.514", "H -1.430 -0.733 -2.651", "H -1.059 -1.054 0.097", "H -1.124 1.014 -1.521", "H -2.443 0.313 -3.207", "H 0.309 3.110 1.788", "H 1.733 2.943 1.167", "H -3.527 -1.242 0.398", "H -2.860 -0.447 -0.783"], "intermediate 1": ["O 2.430 0.742 -2.078", "Al -0.252 1.223 0.581", "O -1.232 0.375 1.843", "O 1.430 0.503 1.256", "O -0.466 -0.175 -0.634", "Al -0.306 -2.042 -0.494", "O -1.461 -2.019 1.090", "Cl -2.186 -2.461 -1.789", "Cl 1.142 -2.139 -2.352", "F 1.077 -1.942 0.642", "O 0.701 2.194 -0.790", "O -0.171 -4.016 -0.266", "O 0.119 2.799 1.729", "O -1.829 2.215 -0.032", "H 2.043 -0.157 -2.188", "H -1.014 0.541 2.769", "H 2.248 0.857 0.872", "H 1.441 -0.485 1.096", "H -1.432 -1.067 1.503", "H -2.391 -2.207 0.887", "H 1.380 1.670 -1.330", "H 1.105 3.042 -0.547", "H -0.534 -4.570 -0.977", "H -0.655 0.107 -1.539", "H 2.646 1.037 -2.976", "H 0.707 -4.374 -0.052", "H 0.674 2.660 2.515", "H -0.640 3.333 2.016", "H -2.697 1.844 0.198", "H -1.879 2.514 -0.955"], "saddle 2": ["O -0.764 0.924 -2.110", "Al -0.358 0.253 -0.334", "O 1.473 0.694 -0.701", "O -0.712 2.060 0.319", "O 0.052 -0.339 1.309", "Al 2.397 -2.028 1.654", "O 2.959 -0.509 0.975", "Cl 4.160 -3.332 1.755", "Cl 1.610 -1.932 3.670", "F 1.332 -2.879 0.603", "O -0.095 -1.509 -1.118", "O -3.266 0.157 -2.631", "O 0.593 1.893 2.611", "O -2.255 -0.176 -0.157", "H -0.092 0.829 -2.804", "H 2.125 0.247 -0.043", "H -0.549 2.816 -0.267", "H -0.262 2.240 1.196", "H -1.647 0.699 -2.507", "H -3.449 -0.617 -3.188", "H -3.962 0.803 -2.835", "H 0.443 -2.104 -0.537", "H 0.258 -1.580 -2.019", "H -0.574 -0.927 1.747", "H -2.732 0.270 0.562", "H 1.709 1.634 -0.749", "H 0.451 0.945 2.321", "H 0.070 2.003 3.419", "H 3.910 -0.414 0.824", "H -2.827 -0.120 -0.965"], "the products' complex": ["O -1.779 0.860 1.458", "Al -1.052 -0.351 0.113", "O -2.625 0.002 -1.026", "O -0.233 -1.387 -1.319", "O -1.847 -1.766 0.877", "Al 3.217 0.126 -1.582", "O 1.618 0.196 -2.312", "Cl 4.477 -1.363 -2.507", "Cl 4.181 2.059 -1.581", "F 2.911 -0.335 0.041", "O -0.047 -2.640 2.625", "O -0.290 1.193 -0.759", "O 0.526 -0.457 1.218", "O -0.246 3.056 1.197", "H -1.339 1.746 1.533", "H -3.185 -0.750 -1.282", "H 0.524 -0.942 -1.803", "H 0.059 -2.282 -1.080", "H 0.515 3.156 1.791", "H 1.534 0.408 -3.254", "H -0.854 -2.468 2.061", "H -2.737 1.013 1.444", "H -0.603 3.950 1.074", "H -0.328 -2.483 3.539", "H 0.483 1.026 -1.366", "H -0.098 1.978 -0.192", "H -2.206 -2.443 0.287", "H 1.410 -0.421 0.783", "H 0.520 -1.235 1.842", "H -2.507 0.552 -1.819"]}, "run_times": ["search by a learned potential (OrbMol-v2) plus a model of solvation (30 atoms): 729 s on 32 vCPUs (Intel Xeon).", "convergence of saddles, with the descents to their ends, by B3LYP-D4 in C-PCM water, in PySCF, 6 runs (30 atoms): 640 to 1,209 s each on 16 vCPUs (AMD EPYC, Intel Xeon).", "relaxation of the lowest candidates by B3LYP-D4 in C-PCM water, in PySCF, 8 runs (30 atoms): 203 to 919 s each on 16 vCPUs (AMD EPYC, Intel Xeon).", "search by a learned potential (OrbMol-v2) plus a model of solvation, 7 runs (15 to 30 atoms): 82 to 1,904 s each on 16 vCPUs (AMD EPYC, Intel Xeon).", "vibrations by B3LYP-D4 in C-PCM water, in PySCF, 6 runs (30 atoms): 813 to 1,193 s each on 32 vCPUs (AMD EPYC, Intel Xeon).", "def2-TZVPD single points in PySCF, in four functionals in SMD water, and in ωB97M-V also in C-PCM and a vacuum, 8 runs (30 atoms): 720 to 1,166 s each on 8 vCPUs (AMD EPYC, Intel Xeon).", "relaxation of the lowest candidates by B3LYP-D4 in C-PCM water, in PySCF, 2 runs (15 atoms): 186 to 209 s each on 8 vCPUs (AMD EPYC).", "vibrations by B3LYP-D4 in C-PCM water, in PySCF, 2 runs (15 atoms): 258 to 293 s each on 16 vCPUs (AMD EPYC).", "def2-TZVPD single points in PySCF, in four functionals in SMD water, and in ωB97M-V also in C-PCM and a vacuum, 6 runs (2 to 15 atoms): 11 to 371 s each on 4 vCPUs (AMD EPYC).", "relaxation of the lowest candidates by B3LYP-D4 in C-PCM water, in PySCF, 8 runs (2 to 15 atoms): 12 to 165 s each on 4 vCPUs (AMD EPYC, Intel Xeon).", "vibrations by B3LYP-D4 in C-PCM water, in PySCF, 4 runs (2 to 15 atoms): 7 to 311 s each on 4 vCPUs (AMD EPYC).", "search by a learned potential (OrbMol-v2) plus a model of solvation, 3 runs (2 to 10 atoms): 11 to 229 s each on 4 vCPUs (AMD EPYC)."]}